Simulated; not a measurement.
{"material": "amorphous Zn₅₀Sn₃₈Ga₁₂ oxide", "nominal_atomic_percent": {"Ga": 4.92, "O": 59.02, "Sn": 15.57, "Zn": 20.49}, "how_its_cells_were_made": "The learned potential PET-MAD-S 1.6 cooled 6 melts of about 100 atoms (starting temperature 3000 to 3500 K) at 67 to 78 K/ps, with its pressure corrected to DFT's, to 45% of their starting temperature, and then to 300 K in a few ps. VASP, in r²SCAN+rVV10 without spin, then relaxed each glass's atoms and volume at 0 K. Springs kept the hot anions from pairing. So fast a quench leaves more disorder than a real glass has, and the composition may really crystallise or unmix.", "cell": "Number 5 of 6. One cell's values scatter about the glass's.", "atoms_in_the_cell": {"Ga": 4, "O": 58, "Sn": 16, "Zn": 20}, "structure": {"method": "A learned potential's quench, last relaxed in r²SCAN+rVV10 by our DFT code.", "cubic_cell_side_angstrom": 10.597, "positions_angstrom": {"Ga": [[6.32, 6.63, 8.1], [4.48, 1.48, 8.72], [5.96, 8.44, 2.74], [9.83, 6.73, 10.12]], "O": [[2.59, 4.8, 5.78], [7.55, 9.87, 6.1], [4.55, 10.09, 4.91], [2.76, 3.85, 9.83], [0.76, 3.44, 7.52], [2.81, 6.0, 8.29], [9.59, 0.51, 8.57], [8.04, 2.77, 1.17], [3.85, 6.16, 0.66], [8.21, 3.53, 8.51], [7.06, 7.41, 1.58], [9.34, 10.24, 3.77], [9.09, 8.4, 9.57], [1.05, 8.81, 8.62], [1.61, 7.8, 3.37], [1.6, 0.61, 9.76], [5.54, 4.0, 4.39], [5.51, 5.03, 6.96], [5.81, 2.74, 8.99], [4.16, 8.24, 2.69], [0.04, 3.35, 10.06], [1.31, 10.42, 3.94], [4.47, 6.49, 4.81], [6.25, 1.69, 6.25], [2.86, 2.59, 1.59], [10.38, 5.26, 5.43], [5.84, 1.61, 3.1], [6.3, 9.86, 1.61], [9.06, 10.27, 0.85], [3.71, 2.68, 7.52], [7.5, 6.83, 6.66], [8.58, 5.42, 0.37], [0.75, 2.62, 4.59], [3.23, 2.29, 4.57], [3.26, 0.12, 2.37], [1.03, 9.42, 1.02], [10.08, 5.9, 8.45], [1.02, 6.18, 10.48], [6.71, 10.33, 9.29], [9.87, 7.54, 1.34], [4.28, 0.9, 10.47], [2.52, 8.41, 6.03], [4.96, 7.74, 7.31], [6.36, 7.76, 9.64], [2.42, 5.06, 2.9], [1.5, 0.8, 6.54], [5.76, 4.14, 1.17], [6.02, 5.29, 9.4], [7.87, 4.35, 5.83], [4.1, 10.46, 7.84], [9.47, 7.5, 3.85], [9.96, 4.68, 2.86], [0.26, 1.78, 1.89], [8.3, 2.37, 3.72], [3.58, 8.73, 10.08], [7.35, 5.3, 3.34], [6.62, 7.91, 4.38], [9.31, 1.94, 6.13]], "Sn": [[10.48, 9.95, 9.91], [10.58, 8.9, 2.73], [6.69, 3.35, 7.17], [7.23, 3.87, 10.27], [6.39, 5.81, 5.1], [9.54, 3.58, 4.79], [3.4, 6.56, 6.47], [1.91, 1.71, 3.07], [1.1, 4.77, 9.0], [2.24, 9.86, 7.5], [8.72, 6.27, 2.32], [6.69, 3.37, 2.81], [7.5, 9.12, 0.13], [2.99, 9.23, 4.03], [2.81, 10.22, 0.47], [2.15, 2.81, 6.25]], "Zn": [[3.53, 4.3, 1.08], [7.97, 10.42, 7.88], [2.62, 7.12, 9.98], [4.24, 4.36, 8.67], [0.93, 5.68, 3.96], [4.93, 1.42, 4.83], [5.14, 0.86, 1.57], [5.11, 9.16, 8.95], [9.19, 5.86, 6.81], [5.72, 6.42, 0.45], [3.71, 4.45, 4.16], [7.79, 1.04, 5.19], [8.4, 8.67, 4.88], [9.85, 2.38, 8.22], [1.64, 2.36, 0.05], [9.99, 3.56, 1.26], [10.58, 0.67, 5.24], [5.74, 8.98, 5.93], [9.02, 1.08, 2.21], [3.0, 6.77, 2.27]]}}, "density": {"method": "The volume that VASP's r²SCAN+rVV10 gave after the learned potential's quench.", "known_error": "It was 4% from the measured density (root mean square) in 45 oxide glasses and dense films.", "g_per_cm3": 6.16}, "thermal_conductivity": {"method": "Calculated by the harmonic theory of Allen and Feldman, in r²SCAN+rVV10 without spin, by our plane-wave PAW DFT code. That relaxed the cell's atoms again at its volume, to 0.003 eV/Å, and found its force constants by perturbation theory, at 500 eV and Γ. They were interpolated to 4×4×4 wavevectors, with the long-ranged forces of the Born charges. A mode's diffusivity sums its couplings to the others by the heat flux, and we gave that sum's delta function a Gaussian's standard deviation of 1 meV, which is four spacings of the lower half of the modes. The modes have Bose–Einstein statistics, and the structure is frozen at every temperature. Anharmonicity, the long free paths of sound waves, any electrons' heat and a film's interfaces are left out.", "known_error": "It usually reads low, and it failed its check on films. For about 55 bulk oxide glasses at room temperature, it gave a median 0.8 of the measured value, and 0.65 to 1.1 for eight in ten. About a quarter of those were measured as diffusivities, which we multiplied by our own heat capacities. For 19 oxide and nitride films the median was 0.8 too, but that range was 0.5 to 1.6, and it predicted the changes between one laboratory's films no better than assuming none. In–Zn and In–Ga–Zn oxides read 0.45 to 0.75, and no oxide of Hf or Zr could be checked. Other temperatures are nearly unchecked, and the cold values can be much lower still, as Si₃N₄'s was at 100 K.", "at_300_k_w_per_m_k": 0.838, "along_x_y_and_z_at_300_k_w_per_m_k": [0.818, 0.852, 0.844], "by_temperature_w_per_m_k": {"100 K": 0.47, "150 K": 0.618, "200 K": 0.72, "250 K": 0.79, "300 K": 0.838, "400 K": 0.896, "500 K": 0.928, "600 K": 0.946}}, "dielectric_response": {"method": "Perturbation theory in r²SCAN+rVV10 by our DFT code, on a shifted 2×2×2 mesh, with the ions' part from the harmonic modes at Γ. One soft mode can dominate that part in a cell.", "known_error": "These weren't themselves checked against measurements. In 356 oxide cells both constants were a median 2% above those of a method in VASP, whose static constant erred by about 25% against measured oxides. That one was 1.6 to 1.8 times too high for five of nine films with much La or Zr, and only 0.4 to 0.6 of the four highest measured constants, those of Nb₂O₅, SrTa₂O₆, LaLuO₃ and a bismuth borate.", "electronic_dielectric_constant": 4.24, "static_dielectric_constant": 16.6, "mean_born_charges_e": {"Ga": 3.0, "O": -2.06, "Sn": 3.99, "Zn": 2.17}}, "run_times": ["r²SCAN+rVV10 relaxation, perturbation theory with a field and Allen–Feldman sums in our DFT code (98 atoms): 673 s on 16 vCPUs (AMD EPYC)."]}